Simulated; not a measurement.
{"formula": "TiNi", "space_group": "Pm-3m", "property": "a first look at the mean thermal expansion and, from orthorhombic up, each axis's", "method": {"name": "quasi-harmonic phonons in a learned potential, starting from the crystal as relaxed in r²SCAN", "program": "the learned potential PET-OMAD", "settings": {"potential": "PET-OMAD"}, "in_general": "The potential, not DFT, relaxes the crystal, whose phonons are calculated with it pulled and pushed. Grüneisen's relation gives the expansion, at the volume of 0 K. A potential's phonons can change erratically with strain. Which axis expands most is often wrong. The potential gives the forces and stresses. Our own scripts relax the crystal and take its compliance and force constants by finite differences, phonopy interpolates those, and the scripts sum over the modes."}, "caution": "Some of these results are doubtful; see the notes after them.", "values": {"mean_linear_thermal_expansion_at_300_K_by_a_learned_potential_in_10⁻⁶/K": null, "mean_linear_thermal_expansion_from_300_to_1000_K_by_a_learned_potential_in_10⁻⁶/K": null, "mean_Grüneisen_parameter_at_300_K_by_a_learned_potential": null, "thermal_pressure_coefficient_at_300_K_by_a_learned_potential_in_MPa/K": null, "Reuss_bulk_modulus_at_300_K_by_a_learned_potential_in_GPa": null, "heat_capacity_at_constant_pressure_at_300_K_by_a_learned_potential_in_J/(K·mol_of_atoms)": null, "thermal_expansion_along_a_at_300_K_by_a_learned_potential_in_10⁻⁶/K": null, "thermal_expansion_along_b_at_300_K_by_a_learned_potential_in_10⁻⁶/K": null, "thermal_expansion_along_c_at_300_K_by_a_learned_potential_in_10⁻⁶/K": null}, "structure": {"cell": {"a": 2.988}, "sites": [["Ti", "1a", 0, 0, 0], ["Ni", "1b", 0.5, 0.5, 0.5]], "relaxed_in": "r²SCAN", "starting_structure": "a calculated one from the Materials Project"}, "notes_on_the_results": {"notes": ["Thermal expansion, quasi-harmonic to first order, in the learned potential PET-OMAD, which learned PBEsol: not settled, since on a structure that the potential relaxed and DFT didn't, the crystal's phonons, averaged over its pulls and pushes, have an imaginary mode of 76i cm⁻¹ at q = (0.47, 0.47, 0.03), which has 91% of its kinetic energy on Ni. It may be unstable, or turn so under a slight strain, but a potential can also invent such a mode. Here q is in the reciprocal axes of the conventional cell."]}, "run_times": {"this_calculation": ["The learned potential PET-OMAD, relaxation (2 atoms): 9 s on 4 vCPUs (AMD EPYC).", "The learned potential PET-OMAD, relaxation, and quasi-harmonic phonons in supercells (2-atom unit cell): 25 s on 4 vCPUs (AMD EPYC).", "Together these used 2.3 vCPU-minutes."]}}